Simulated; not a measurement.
{"formula": "Hf4GeSiC2", "space_group": "P-6m2", "property": "optical response and colour of a metal", "method": {"name": "r²SCAN", "program": "dft", "known_error": "In our tests on 21 metals, its reflectance near 633 nm missed the measured one by 4 percentage points in the median, but by 19 to 28 in copper, TiN and AuAl₂, and in an earlier test by 38 in VN."}, "notes": ["The spectrum is that of independent particles, without local fields or spin–orbit coupling. The free electrons' damping isn't calculated, but taken as 0.1 eV. The transitions between bands are smeared by 0.1 eV, and their lifetimes, which would smooth peaks and dips, are left out.", "A reflectance is a flat surface's at normal incidence, and the colour is that of its mirror reflection in daylight. They and ε are means over polarisations. The film is free-standing and has that mean ε, and the sunlight is AM1.5G. The sphere is far smaller than the wavelength, and a value for a range is a mean over photon energy.", "The lowest plasmon is taken as the first energy at which ε₁ rises through zero with an ε₂ under 2, or under 5 if that zero is sharp. The strongest peak of energy loss can lie far higher. Over 8 eV ε₁ often grazes zero, so the plasmon can be many eV wide, and another zero could have counted. Its energy hasn't been tested against measurement."], "values": {"unscreened_plasma_energy_of_free_electrons_eV": 4.85, "least_unscreened_plasma_energy_over_polarisations_eV": 4.17, "polarisation_of_plasmon_and_onset": "across c", "lowest_plasmon_eV": 19.98, "interband_onset_eV": null, "reflectance_percent": {"450 nm": 51, "550 nm": 50, "633 nm": 49, "650 nm": 48}, "permittivity_at_633_nm": {"ε1": 5.8, "ε2": 19}, "interband_ε2": {"0.5 eV": 41, "0.75 eV": 26, "1 eV": 18, "1.25 eV": 17, "1.5 eV": 16, "2 eV": 19, "3 eV": 15, "5 eV": 7.9}, "colour_CIELAB": {"L*": 76, "a*": -1, "b*": -1, "C*": 1}, "sunlight_absorbed_by_an_opaque_piece_percent": 45, "daylight_through_a_10_nm_film_percent": 23, "width_of_hyperbolic_range_eV": 0.0, "absorption_of_a_small_sphere_in_water_um2_per_um3": {"400 to 700 nm": 13, "700 to 1350 nm": 7.4}, "mean_interband_ε2_from_800_to_2500_nm": 22}, "structure": {"cell": {"a": 3.282, "c": 13.407}, "sites": [["Hf", "2g", 0, 0, 0.3465], ["Hf", "2h", "1/3", "2/3", 0.1582], ["Ge", "1a", 0, 0, 0], ["Si", "1d", "1/3", "2/3", 0.5], ["C", "2i", "2/3", "1/3", 0.2511]], "relaxed_in": "r²SCAN", "starting_structure": "a calculated one from the Open Quantum Materials Database"}, "ground_state": {"method": "r²SCAN", "program": "dft", "energy_above_hull_meV_per_atom": 86, "magnetic_order": "none"}, "notes_on_the_results": {"notes": ["The free electrons' plasma energy is 4.85 eV (5.2 across c and 4.2 along c). The plasmon is given for light polarised across c, where the crystal conducts best. That polarisation's ε₁ first rises through zero at 1.33 eV, but with an ε₂ of 22 that is too damped to count as a plasmon. The lowest zero that is sharp, or has little loss, is the plasmon at 19.98 eV.", "For light polarised across c, the ε₂ of the transitions between bands is already over 1 at 0.3 eV, the lowest energy that is looked at, so no onset is given. A clear window, in which it stays under 1 just above the plasmon, is looked for only where the plasmon lies under 5 eV.", "At 633 nm, by axis, ε is 4.0 + 24i across c and 9.4 + 11i along c. Depending on the polarisation, it reflects 54% across c and 39% along c, a contrast of 15 points.", "The absorption of a small sphere of it in water has no strong, clear peak between 0.5 and 5 eV, but rises to 56 μm² per μm³ by 5 eV. The sphere's plasmon needs ε₁ near −3.5 and a small ε₂.", "From 2.28 eV to 4.34 eV, ε₁ is negative for one polarisation and positive for another, and that is the widest of several such stretches. But to count as hyperbolic it has to be larger in size than ε₂ in both, and no such range is 0.05 eV wide. Within that stretch it comes nearest at 3.16 eV, where ε is −3.4 + 13i across c and 4.8 + 14i along c."]}, "run_times": {"this_property": ["r²SCAN single point with independent-particle optics (8 atoms, 676 k-points, 126 bands, k·p interpolation between the k-points): 1.9 min on 4 vCPUs (AMD EPYC)."]}}